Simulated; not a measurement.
{"material": "amorphous Al₇₆Zr₂₄ oxide", "nominal_atomic_percent": {"Al": 29.01, "O": 61.83, "Zr": 9.16}, "how_its_cells_were_made": "The learned potential PET-MAD-S 1.6 cooled 6 melts of about 99 atoms (starting temperature 3700 to 4200 K) at 81 to 93 K/ps, with its pressure corrected to DFT's, to 45% of their starting temperature, and then to 300 K in a few ps. VASP, in r²SCAN+rVV10 without spin, then relaxed each glass's atoms and volume at 0 K. Springs kept the hot anions from pairing. So fast a quench leaves more disorder than a real glass has, and the composition may really crystallise or unmix.", "cell": "Number 3 of 6. One cell's values scatter about the glass's.", "atoms_in_the_cell": {"Al": 28, "O": 60, "Zr": 9}, "structure": {"method": "A learned potential's quench, last relaxed in r²SCAN+rVV10 by our DFT code.", "cubic_cell_side_angstrom": 10.414, "positions_angstrom": {"Al": [[4.11, 2.77, 7.99], [8.61, 1.7, 0.11], [2.57, 1.31, 5.35], [1.95, 8.3, 0.97], [4.35, 10.19, 7.05], [1.1, 5.36, 1.79], [1.98, 8.31, 8.18], [7.08, 8.78, 1.29], [5.67, 7.13, 7.33], [6.65, 3.72, 9.19], [8.13, 1.11, 3.16], [2.64, 0.65, 1.97], [3.77, 5.26, 3.09], [6.25, 4.47, 1.58], [2.87, 0.68, 9.24], [4.56, 9.37, 1.03], [8.95, 4.07, 1.22], [10.13, 1.37, 5.18], [2.16, 8.05, 3.56], [1.15, 2.52, 10.04], [2.94, 6.46, 5.87], [7.68, 7.23, 9.28], [5.46, 4.56, 5.7], [0.65, 9.02, 6.01], [10.38, 9.83, 9.27], [1.38, 2.94, 3.0], [7.59, 8.86, 6.52], [8.33, 5.5, 7.05]], "O": [[8.99, 6.66, 3.74], [7.2, 4.61, 5.43], [4.65, 6.04, 6.37], [9.07, 6.26, 8.56], [3.62, 8.78, 4.28], [1.55, 2.02, 1.43], [0.84, 2.71, 4.72], [7.34, 4.46, 0.18], [8.84, 0.11, 9.85], [9.71, 4.91, 6.1], [2.03, 5.1, 6.36], [9.83, 2.92, 0.04], [7.92, 7.54, 0.52], [3.03, 6.46, 4.12], [1.51, 7.04, 2.13], [2.87, 2.45, 9.35], [5.85, 6.74, 9.04], [4.44, 0.32, 2.41], [10.31, 4.08, 2.63], [7.68, 4.59, 2.56], [7.19, 2.03, 9.45], [6.48, 1.09, 3.97], [1.03, 0.81, 9.42], [7.24, 0.49, 6.84], [4.79, 5.52, 1.6], [0.91, 8.4, 10.0], [2.52, 6.69, 8.71], [5.41, 3.09, 6.68], [9.24, 9.0, 5.9], [3.25, 0.01, 0.37], [5.61, 8.46, 2.24], [7.98, 9.77, 2.39], [6.03, 9.68, 0.09], [2.16, 5.22, 0.28], [7.69, 4.03, 7.82], [2.14, 7.92, 6.44], [4.91, 4.12, 9.08], [4.19, 0.56, 5.49], [7.06, 8.75, 4.79], [4.78, 1.01, 8.31], [7.75, 8.78, 8.36], [10.07, 5.5, 0.66], [0.41, 9.05, 7.78], [5.48, 8.86, 7.02], [3.03, 9.71, 8.13], [0.81, 3.97, 8.69], [1.97, 9.46, 2.3], [5.41, 2.94, 1.75], [2.78, 1.76, 3.58], [3.63, 7.87, 0.49], [9.59, 0.36, 3.87], [0.64, 8.34, 4.37], [2.33, 4.38, 2.7], [4.72, 4.18, 4.14], [7.31, 6.92, 6.75], [8.54, 2.49, 4.53], [8.25, 2.12, 1.74], [1.16, 0.31, 5.68], [2.73, 2.44, 6.74], [9.63, 2.07, 6.78]], "Zr": [[6.81, 0.12, 8.83], [0.56, 5.82, 9.35], [5.35, 9.5, 4.0], [3.96, 5.95, 10.05], [7.64, 2.46, 6.36], [8.88, 4.78, 4.14], [0.91, 3.61, 6.69], [9.03, 8.66, 3.9], [4.92, 2.15, 3.37]]}}, "density": {"method": "The volume that VASP's r²SCAN+rVV10 gave after the learned potential's quench.", "known_error": "It was 4% from the measured density (root mean square) in 45 oxide glasses and dense films.", "g_per_cm3": 3.73}, "thermal_conductivity": {"method": "Calculated by the harmonic theory of Allen and Feldman, in r²SCAN+rVV10 without spin, by our plane-wave PAW DFT code. That relaxed the cell's atoms again at its volume, to 0.003 eV/Å, and found its force constants by perturbation theory, at 500 eV and Γ. They were interpolated to 4×4×4 wavevectors, with the long-ranged forces of the Born charges. A mode's diffusivity sums its couplings to the others by the heat flux, and we gave that sum's delta function a Gaussian's standard deviation of 1.5 meV, which is four spacings of the lower half of the modes. The modes have Bose–Einstein statistics, and the structure is frozen at every temperature. Anharmonicity, the long free paths of sound waves, any electrons' heat and a film's interfaces are left out.", "known_error": "It usually reads low, and it failed its check on films. For about 55 bulk oxide glasses at room temperature, it gave a median 0.8 of the measured value, and 0.65 to 1.1 for eight in ten. About a quarter of those were measured as diffusivities, which we multiplied by our own heat capacities. For 19 oxide and nitride films the median was 0.8 too, but that range was 0.5 to 1.6, and it predicted the changes between one laboratory's films no better than assuming none. In–Zn and In–Ga–Zn oxides read 0.45 to 0.75, and no oxide of Hf or Zr could be checked. Other temperatures are nearly unchecked, and the cold values can be much lower still, as Si₃N₄'s was at 100 K.", "at_300_k_w_per_m_k": 1.19, "along_x_y_and_z_at_300_k_w_per_m_k": [1.16, 1.19, 1.22], "by_temperature_w_per_m_k": {"100 K": 0.49, "150 K": 0.745, "200 K": 0.939, "250 K": 1.08, "300 K": 1.19, "400 K": 1.33, "500 K": 1.41, "600 K": 1.45}}, "dielectric_response": {"method": "Perturbation theory in r²SCAN+rVV10 by our DFT code, on a shifted 2×2×2 mesh, with the ions' part from the harmonic modes at Γ. One soft mode can dominate that part in a cell.", "known_error": "These weren't themselves checked against measurements. In 356 oxide cells both constants were a median 2% above those of a method in VASP, whose static constant erred by about 25% against measured oxides. That one was 1.6 to 1.8 times too high for five of nine films with much La or Zr, and only 0.4 to 0.6 of the four highest measured constants, those of Nb₂O₅, SrTa₂O₆, LaLuO₃ and a bismuth borate.", "electronic_dielectric_constant": 3.25, "static_dielectric_constant": 11.6, "mean_born_charges_e": {"Al": 2.85, "O": -2.03, "Zr": 4.68}}, "run_times": ["r²SCAN+rVV10 relaxation, perturbation theory with a field and Allen–Feldman sums in our DFT code (97 atoms): 356 s on 16 vCPUs (AMD EPYC)."]}